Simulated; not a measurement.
{"formula": "GaCr3Se5", "space_group": "C2/m", "property": "relaxed structure and formation energy", "method": {"name": "r²SCAN", "program": "dft", "known_error": "On compounds other than oxides and halides in our tests, it missed measured formation enthalpies by 0.06 eV per atom and volumes by 1.6% on average. Its competing phases and elements may have used any of our builds. Put on one zero, their energies agreed within 0.13 meV per atom in nine of ten, but about one magnetic run in fifty ended in another state."}, "notes": ["A learned potential took the relaxation's first steps, and DFT finished it. No distortion of lower symmetry was looked for, except any that an order of spins or orbitals brings, so the crystal may be unstable against one.", "The hull is built from a list of measured and predicted phases of these elements, in the same method. Most of those were relaxed by a learned potential and then loosely by DFT, which in a few left the potential's cell as it was.", "In our tests the cohesive energies of 22 transition metals missed by 0.4 eV per atom on average, and a compound carries its elements' errors in proportion.", "A label such as Cr1 counts that element's sites, in the structure's order.", "Our list of phases has no other structure of this formula, so none was compared.", "r²SCAN can choose the wrong magnetic order, or give one to a crystal that really has none."], "caution": "Some of these results are doubtful; see the notes after them.", "structure": {"cell": {"a": 20.248, "b": 3.657, "c": 12.726, "beta": 121.9}, "sites": [["Ga", "4i", 0.2152, 0, 0.2733], ["Cr", "2a", 0, 0, 0], ["Cr", "2c", 0, 0, 0.5], ["Cr", "4i", 0.3363, 0, 0.1131], ["Cr", "4i", 0.4823, 0, 0.7227], ["Se", "4i", 0.0748, 0, 0.8902], ["Se", "4i", 0.0941, 0, 0.4226], ["Se", "4i", 0.2477, 0, 0.8823], ["Se", "4i", 0.4163, 0, 0.8456], ["Se", "4i", 0.4228, 0, 0.3489]], "relaxed_in": "r²SCAN", "before_relaxation": {"source": "a guess, made by putting other elements into another crystal's structure, and relaxing or resizing it with learned potentials", "space_group": "C2/m", "cell": {"a": 20.14, "b": 3.693, "c": 12.776, "beta": 122.45}, "sites": [["Ga", "4i", 0.2191, 0, 0.2718], ["Cr", "2a", 0, 0, 0], ["Cr", "2c", 0, 0, 0.5], ["Cr", "4i", 0.3374, 0, 0.1133], ["Cr", "4i", 0.4807, 0, 0.7225], ["Se", "4i", 0.0739, 0, 0.8899], ["Se", "4i", 0.0953, 0, 0.4232], ["Se", "4i", 0.2464, 0, 0.8821], ["Se", "4i", 0.415, 0, 0.8455], ["Se", "4i", 0.4237, 0, 0.3491]]}}, "values": {"formation_energy_eV_per_atom": -0.706, "energy_above_hull_meV_per_atom": 90, "cohesive_energy_eV_per_atom": 3.59, "band_gap_eV": 0.15, "gap_is_direct": false, "least_direct_gap_eV": 0.58, "density_g_per_cm3": 5.15, "volume_Å3_per_atom": 22.22, "magnetic_order": "ferromagnetic", "kind_of_order_is_decided_in_this_method": true, "net_moment_μB_per_formula_unit": 9.0, "dimensions_of_bonding": 3, "is_polar": false, "nearest_neighbours_Å": {"Cr–Se": 2.48, "Ga–Se": 2.91}, "neighbours": {"Ga": "4 Se (2 at 2.91 and 2 at 3.07 Å) [GaSe₄, all to one side, with angles of 73, 76, 78 and 121°]", "Cr1, Cr3 and Cr4": "6 Se at 2.48 to 2.68 Å [CrSe₆ octahedron, angles 83 to 98°]", "Cr2": "6 Se (4 at 2.51 and 2 at 2.57 Å) [CrSe₆ octahedron, angles 87 to 93°]", "Se1": "5 Cr (1 at 2.55, 2 at 2.58 and 2 at 2.68 Å)", "Se2": "3 Cr (2 at 2.48 and 1 at 2.57 Å)", "Se3": "3 Cr (1 at 2.50 and 2 at 2.52 Å) and 2 Ga at 3.07 Å", "Se4": "3 Cr (1 at 2.54 and 2 at 2.56 Å) and 2 Ga at 2.91 Å", "Se5": "4 Cr (2 at 2.51, 1 at 2.53 and 1 at 2.55 Å)"}, "shortest_distances_of_other_pairs_Å": {"Cr–Cr": 3.12, "Ga–Ga": 3.66, "Ga–Cr": 3.88}, "lowest_mixture_of_other_formulas": [{"formula": "Cr3Se4", "space_group": "C2/m", "share_of_atoms": 0.778, "formation_energy_eV_per_atom": -0.826, "structure_is_from": "the Materials Project"}, {"formula": "GaSe", "space_group": "P6_3/mmc", "share_of_atoms": 0.222, "formation_energy_eV_per_atom": -0.693, "structure_is_from": "the Materials Project"}], "energy_above_that_mixture_meV_per_atom": 90}, "notes_on_the_results": {"notes": ["Through its 4 Se, Ga shares edges with 2 Ga and 2 Cr, and corners with 8 Cr. Through its 6 Se, each Cr shares a face with 0 to 1 Cr, edges with 0 to 2 Ga and 4 to 6 Cr, and corners with 0 to 4 Ga and 2 to 6 Cr (Cr–Se–Cr 129 to 132°).", "The formation energy is relative to α-Ga, antiferromagnetic bcc Cr and trigonal Se.", "The relaxed crystal is itself among the listed phases, one built by analogy with a form of TlCr₃Se₅.", "The band gap is indirect, from the zone-boundary point k = (1, 0, −0.5) to a point near k = (0, 0.4, 0). Both edges of the gap belong to the majority spin. The least direct gap within one spin lies at a point near k = (1.07, 0.22, −0.4). Here k is in the reciprocal axes of the conventional cell.", "Calculated moments can open a gap as narrow as this crystal's in one that is really a metal, as r²SCAN's do in TaSe₂, though a real gap may also be wider."]}, "run_times": {"relaxation_and_ground_state": ["The learned potential PET-OMat, first guess at the structure, which DFT may not use (18 atoms): 9 s on 4 vCPUs (Intel Xeon).", "r²SCAN single point, 28 runs (spin-polarised): from 9 s (18 atoms, 40 k-points, light settings) to 33 s (18 atoms, 160 k-points) on 16 vCPUs, summing to 7.1 min.", "r²SCAN single point (18 atoms, 40 k-points, light settings): 15 s on 4 vCPUs (AMD EPYC).", "r²SCAN relaxation, 6 runs (18 atoms, spin-polarised): from 27 s (120 k-points, 2 steps) to 55 s (60 k-points, 7 steps) on 16 vCPUs (AMD EPYC), summing to 3.7 min.", "r²SCAN single point with band energies, 3 runs (18 atoms, 120 k-points, spin-polarised): from 31 s (bands at 15 k-points) to 79 s (bands at 140 k-points) on 16 vCPUs (AMD EPYC), summing to 2.5 min.", "Together these used 3.6 vCPU-hours."]}}